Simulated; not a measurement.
{"material": "amorphous SiO₂/largely crystalline HfO₂ with an oxide layer of 50% Sn and 50% Ti, at 10.9×10¹⁴ cations/cm²", "family": "thinner and thicker dipole layers between amorphous silica and largely crystalline hafnia", "design": {"dopant": "Ti", "codopant": "Sn", "share": 50, "cations": 12}, "added_cations_1e14_per_cm2": {"Sn": 5.44, "Ti": 5.44}, "method": "Learned potentials made this structure. NEP89 quenched the two films, and PET-MAD relaxed them, and then, with every mass set to 25 u, melted the middle of the stack at 5000 K, held it at 3200 K for 4.5 ps, cooled it to 1400 K in 9 ps and then to 100 K, and relaxed it. r²SCAN at 500 eV (PAW, Γ point, dipole correction) then relaxed it for up to 12 steps, towards 0.12 eV/Å. Atoms tagged 0 stayed where the potentials put them, and those tagged 2 moved as one body. The undoped stacks' and crystalline oxides' values were calculated beforehand in the DFT code, with the same PAW files. A threshold shift is the vacuum step of a blank, which is the same stack with a layer of HfO₂, less this stack's. The blank's layer has as many cations as this one. What HSE06 adds to the blank is taken from a blank with eight. No cell was tested for whether bonds still join the silica to the hafnia.", "check_against_measurements": "At this dose the method failed its check. With La, Al and Y, mean shifts from the blank were 0.37 V off, where predicting no shift gives 0.29, though the three came out in the measured order. From the stack with no layer, which wasn't the check's zero, they were 0.20 V off. The measured values were interpolated or scaled from other doses, and the other elements and quantities are unchecked at this one. No measured shift was compared for Sn. Measured with Ti alone, in other stacks: about +0.25 V for 1 nm of its oxide (Maeng et al., Applied Physics Letters 96, 082905, 2010).", "limits": "There is no silicon channel, gate metal or fixed charge, and the layer was put at the interface by hand. The potentials have no explicit long-range electrostatics. PET-MAD's energies favour large dipoles more than r²SCAN's do, so it probably exaggerates differences between layers. The slab's free faces can set its gap. The melt's height is fixed by an assumed volume for each oxide, which the added thickness mostly repeats.", "note": "This is one small glass. Its step scatters from glass to glass by 0.6 to 1.2 V, depending on the layer, so only the mean of many is a prediction. A state's shares are as the DFT code divides it among the atoms, and another division would give other shares.", "zero_of_the_shifts": "The blank only adds HfO₂ to HfO₂, which should shift nothing, yet its vacuum step lies 0.41 ± 0.05 V from that of the stack with no layer, for an unknown cause. So the zero of these shifts is unsure by about that much, and those from the blank were mostly more negative than the measured ones. This layer's mean shift is negative from the blank and positive from the stack with no layer, so the calculation doesn't show which way it moves a threshold.", "threshold_shift_of_all_cells_V": {"mean": -0.137, "standard_error": 0.065, "cells": 120, "mean_from_the_stack_with_no_layer": 0.294}, "r2SCAN": {"vacuum_step_hafnia_less_silica_eV": -1.083, "slab_gap_eV": 3.094, "highest_filled_state_shares": {"O": 0.95, "Si": 0.0, "Hf": 0.04, "Sn": 0.0, "Ti": 0.0}, "lowest_empty_state_shares": {"O": 0.44, "Si": 0.01, "Hf": 0.03, "Sn": 0.27, "Ti": 0.25}, "threshold_shift_V": -0.263, "largest_force_left_eV_per_angstrom": 0.073, "dopants": {"Sn": {"effective_coordination_number": 4.99, "oxygen_bond_angstrom": 2.026, "share_of_its_oxygens_on_Si": 0.35, "share_of_its_oxygens_on_Hf": 0.58}, "Ti": {"effective_coordination_number": 4.59, "oxygen_bond_angstrom": 1.885, "share_of_its_oxygens_on_Si": 0.07, "share_of_its_oxygens_on_Hf": 0.81}}, "Si_O_Si_bridges": 42, "oxygens_on_one_Si": 12, "O_O_bonds": 0}, "HSE06_on_that_structure": {"vacuum_step_hafnia_less_silica_eV": -1.141, "slab_gap_eV": 4.189}, "structure_from_the_learned_potentials": {"cell_angstrom": [10.5, 10.5, 30.0], "elements": "O Si Si Si O O O Si O O O O O O O Si O O Si Si O O Si O O Si O O Si O Si O Si O Si O O O Si O O O O O Si Si O O O Si O O O O Si O O Si O O O O O Si O Si O Si Si Si O O O O Hf O O O Hf Hf O Hf O Hf Hf O O Hf O O O O Hf O O O O Hf Hf O O O Hf O O Hf O O O O Hf O Hf Hf O O Hf Hf Hf O O O O O O O O O Hf O O Hf Hf Hf Hf O O O O Hf O O O O O Sn O O O O O O O O O Sn Ti Sn O O O O O O O O O O Ti Sn Sn O Sn Ti O O Ti Ti Ti O", "tags": "000101011001010100111011011100010111100000010000100101010111101011000101121212111112222212121112122222221121222112121211212212111121221211222111111111111111111111111111111111111111", "positions_angstrom": [[7.743, 0.365, 5.374], [9.655, 6.299, 7.993], [7.18, 1.645, 6.25], [8.446, 6.925, 10.822], [1.966, 5.513, 5.576], [2.176, 3.664, 14.718], [10.245, 7.582, 7.208], [1.761, 9.346, 10.089], [0.262, 10.006, 10.122], [6.762, 8.245, 5.18], [7.498, 1.3, 7.827], [9.178, 1.596, 9.851], [8.402, 5.485, 7.343], [5.15, 8.14, 14.613], [0.429, 5.288, 7.915], [7.96, 1.877, 10.942], [3.124, 0.401, 6.601], [3.268, 7.054, 7.339], [1.693, 7.77, 12.618], [2.362, 1.19, 11.728], [6.945, 6.591, 10.362], [9.973, 4.476, 5.623], [5.481, 6.114, 10.814], [4.986, 6.873, 12.145], [5.882, 6.712, 7.167], [8.788, 4.451, 12.658], [8.321, 8.369, 11.603], [7.049, 9.803, 9.874], [1.796, 0.036, 7.471], [5.55, 1.588, 6.05], [4.544, 6.226, 7.925], [1.682, 8.002, 10.984], [3.195, 3.532, 8.017], [9.329, 6.86, 9.468], [6.756, 4.262, 14.858], [7.055, 7.584, 17.342], [3.063, 3.752, 9.623], [1.057, 1.199, 8.365], [6.973, 10.341, 8.376], [4.412, 6.795, 5.041], [4.245, 4.676, 7.543], [9.366, 8.758, 5.189], [4.045, 2.17, 8.126], [3.699, 2.075, 11.895], [7.913, 9.271, 5.769], [8.308, 4.665, 5.945], [7.144, 5.593, 5.142], [2.264, 9.379, 8.516], [7.994, 8.964, 14.777], [2.872, 6.86, 5.761], [5.365, 10.351, 8.018], [4.566, 6.452, 9.518], [7.734, 9.245, 7.418], [2.773, 10.362, 10.874], [6.051, 6.814, 5.556], [8.452, 3.188, 11.714], [7.751, 3.126, 5.919], [7.254, 9.608, 11.476], [0.502, 8.534, 13.477], [0.291, 1.577, 15.843], [1.494, 6.213, 12.92], [1.903, 3.441, 7.005], [9.053, 5.819, 11.82], [0.908, 4.65, 6.482], [10.034, 4.116, 13.605], [4.804, 8.223, 12.987], [0.64, 10.018, 6.5], [0.274, 8.526, 6.008], [4.538, 0.976, 7.168], [0.219, 1.108, 9.792], [1.712, 7.989, 5.371], [6.47, 2.067, 10.278], [6.675, 2.091, 19.308], [2.266, 5.848, 23.138], [9.934, 2.581, 20.918], [10.239, 2.353, 22.932], [6.232, 9.452, 19.387], [2.267, 9.348, 23.141], [5.058, 2.233, 20.705], [5.002, 5.952, 20.875], [8.661, 9.425, 19.24], [9.993, 5.807, 20.731], [0.938, 7.644, 21.276], [3.733, 9.347, 24.538], [6.397, 0.604, 23.437], [7.512, 2.355, 23.139], [4.985, 5.853, 22.954], [6.397, 7.602, 23.437], [4.718, 8.937, 17.002], [5.028, 0.601, 24.911], [1.916, 0.625, 17.865], [7.843, 4.104, 24.955], [4.001, 0.368, 17.207], [6.23, 6.031, 19.244], [8.845, 4.166, 20.721], [7.51, 9.354, 23.142], [3.235, 9.468, 19.452], [3.733, 2.347, 24.539], [8.99, 2.352, 24.519], [10.282, 7.603, 24.886], [7.841, 0.605, 24.954], [10.238, 5.852, 22.932], [3.732, 5.847, 24.536], [4.984, 9.353, 22.955], [8.977, 6.303, 18.61], [2.382, 0.971, 19.856], [2.585, 7.597, 24.955], [8.898, 0.761, 20.873], [2.585, 4.097, 24.954], [5.028, 7.599, 24.912], [1.153, 0.598, 23.419], [7.335, 5.384, 16.011], [2.235, 7.539, 19.675], [1.153, 4.097, 23.417], [5.521, 3.89, 17.408], [2.584, 0.597, 24.959], [7.494, 7.747, 19.436], [8.99, 5.851, 24.519], [10.17, 2.574, 17.4], [2.135, 7.772, 17.556], [10.283, 4.099, 24.887], [0.733, 9.071, 19.176], [10.28, 0.602, 24.887], [5.028, 4.101, 24.913], [8.916, 7.554, 20.93], [4.986, 2.354, 22.956], [6.283, 0.581, 21.277], [6.246, 7.618, 21.249], [4.764, 9.406, 20.838], [8.513, 3.827, 17.65], [2.267, 2.346, 23.141], [10.046, 9.345, 20.773], [1.152, 7.598, 23.417], [8.988, 9.352, 24.519], [3.656, 4.264, 16.079], [7.512, 5.853, 23.14], [3.09, 2.916, 20.355], [0.598, 2.547, 19.224], [7.843, 7.602, 24.953], [6.397, 4.103, 23.438], [10.238, 9.352, 22.932], [3.764, 0.629, 21.311], [0.918, 0.561, 21.229], [3.668, 1.918, 15.924], [2.497, 3.878, 17.743], [3.431, 7.771, 15.945], [6.116, 0.508, 16.722], [4.316, 1.329, 18.874], [8.652, 1.306, 17.933], [5.845, 9.298, 12.295], [5.743, 4.086, 21.276], [7.86, 0.552, 11.925], [7.253, 2.809, 15.361], [3.406, 5.612, 19.69], [3.167, 8.399, 13.126], [1.968, 1.671, 14.902], [2.131, 4.263, 19.438], [0.848, 5.236, 14.556], [1.11, 1.879, 10.924], [7.437, 4.745, 13.498], [0.952, 5.815, 19.349], [9.853, 6.605, 15.335], [2.556, 9.706, 15.904], [0.07, 4.479, 16.488], [1.862, 0.78, 13.206], [4.472, 6.186, 16.874], [5.518, 4.567, 11.187], [2.543, 6.032, 15.416], [9.731, 8.376, 14.817], [6.973, 2.371, 17.29], [6.519, 9.052, 16.086], [0.872, 4.124, 21.3], [4.703, 2.97, 10.503], [1.218, 9.418, 17.362], [10.283, 9.196, 16.317], [5.165, 4.416, 14.773], [7.518, 0.426, 19.669], [9.086, 5.498, 16.974], [6.056, 5.704, 17.447], [3.733, 7.628, 21.071]]}, "structure_after_r2SCAN": {"cell_angstrom": [10.5, 10.5, 30.0], "elements": "O Si Si Si O O O Si O O O O O O O Si O O Si Si O O Si O O Si O O Si O Si O Si O Si O O O Si O O O O O Si Si O O O Si O O O O Si O O Si O O O O O Si O Si O Si Si Si O O O O Hf O O O Hf Hf O Hf O Hf Hf O O Hf O O O O Hf O O O O Hf Hf O O O Hf O O Hf O O O O Hf O Hf Hf O O Hf Hf Hf O O O O O O O O O Hf O O Hf Hf Hf Hf O O O O Hf O O O O O Sn O O O O O O O O O Sn Ti Sn O O O O O O O O O O Ti Sn Sn O Sn Ti O O Ti Ti Ti O", "tags": "000101011001010100111011011100010111100000010000100101010111101011000101121212111112222212121112122222221121222112121211212212111121221211222111111111111111111111111111111111111111", "positions_angstrom": [[7.743, 0.365, 5.374], [9.655, 6.299, 7.993], [7.18, 1.645, 6.25], [8.54, 6.945, 10.822], [1.966, 5.513, 5.576], [2.471, 3.784, 14.666], [10.245, 7.582, 7.208], [1.815, 9.383, 10.091], [0.317, 10.041, 10.174], [6.762, 8.245, 5.18], [7.498, 1.3, 7.827], [9.241, 1.658, 9.826], [8.402, 5.485, 7.343], [5.385, 8.255, 14.54], [0.429, 5.288, 7.915], [8.062, 1.973, 10.945], [3.124, 0.401, 6.601], [3.268, 7.054, 7.339], [1.892, 7.836, 12.576], [2.432, 1.231, 11.716], [7.064, 6.468, 10.411], [9.973, 4.476, 5.623], [5.554, 6.129, 10.824], [5.119, 6.99, 12.105], [5.882, 6.712, 7.167], [9.049, 4.539, 12.61], [8.372, 8.397, 11.574], [7.104, 9.856, 9.872], [1.796, 0.036, 7.471], [5.55, 1.588, 6.05], [4.544, 6.226, 7.925], [1.822, 8.023, 10.947], [3.195, 3.532, 8.017], [9.353, 6.926, 9.431], [7.06, 4.432, 14.793], [7.478, 7.763, 17.244], [3.09, 3.764, 9.624], [1.057, 1.199, 8.365], [6.973, 10.341, 8.376], [4.412, 6.795, 5.041], [4.245, 4.676, 7.543], [9.366, 8.758, 5.189], [4.045, 2.17, 8.126], [3.789, 2.088, 11.879], [7.913, 9.271, 5.769], [8.308, 4.665, 5.945], [7.144, 5.593, 5.142], [2.264, 9.379, 8.516], [8.261, 9.107, 14.676], [2.872, 6.86, 5.761], [5.365, 10.351, 8.018], [4.655, 6.461, 9.511], [7.734, 9.245, 7.418], [2.831, 10.41, 10.85], [6.051, 6.814, 5.556], [8.634, 3.254, 11.719], [7.751, 3.126, 5.919], [7.368, 9.686, 11.461], [0.698, 8.62, 13.395], [0.632, 1.74, 15.82], [1.756, 6.281, 12.885], [1.903, 3.441, 7.005], [9.323, 5.893, 11.752], [0.908, 4.65, 6.482], [10.293, 4.219, 13.565], [4.962, 8.336, 12.942], [0.64, 10.018, 6.5], [0.274, 8.526, 6.008], [4.538, 0.976, 7.168], [0.266, 1.138, 9.81], [1.712, 7.989, 5.371], [6.568, 2.193, 10.303], [7.074, 2.311, 19.222], [2.751, 6.097, 23.05], [10.375, 2.816, 20.85], [10.724, 2.602, 22.843], [6.659, 9.684, 19.263], [2.752, 9.598, 23.052], [5.487, 2.481, 20.614], [5.442, 6.197, 20.793], [9.092, 9.643, 19.18], [10.442, 6.045, 20.665], [1.399, 7.905, 21.199], [4.217, 9.596, 24.45], [6.882, 0.854, 23.348], [7.997, 2.605, 23.051], [5.469, 6.103, 22.866], [6.882, 7.852, 23.348], [5.064, 9.081, 16.931], [5.512, 0.85, 24.823], [2.305, 0.815, 17.784], [8.328, 4.354, 24.867], [4.383, 0.527, 17.156], [6.617, 6.282, 19.148], [9.3, 4.405, 20.656], [7.994, 9.603, 23.053], [3.688, 9.718, 19.339], [4.217, 2.596, 24.45], [9.474, 2.602, 24.431], [10.766, 7.852, 24.798], [8.326, 0.855, 24.866], [10.723, 6.101, 22.843], [4.216, 6.097, 24.448], [5.469, 9.602, 22.867], [9.375, 6.49, 18.542], [2.806, 1.224, 19.76], [3.069, 7.846, 24.866], [9.35, 1.011, 20.771], [3.069, 4.347, 24.866], [5.513, 7.848, 24.823], [1.638, 0.847, 23.331], [7.646, 5.558, 15.927], [2.675, 7.792, 19.601], [1.637, 4.347, 23.328], [5.874, 4.072, 17.34], [3.069, 0.846, 24.871], [7.931, 7.961, 19.345], [9.474, 6.101, 24.43], [10.521, 2.766, 17.346], [2.502, 7.997, 17.488], [10.768, 4.348, 24.799], [1.156, 9.306, 19.105], [10.765, 0.852, 24.798], [5.513, 4.35, 24.824], [9.369, 7.782, 20.838], [5.47, 2.604, 22.867], [6.735, 0.81, 21.185], [6.708, 7.855, 21.153], [5.218, 9.657, 20.742], [8.842, 4.008, 17.584], [2.752, 2.596, 23.052], [10.486, 9.586, 20.701], [1.637, 7.848, 23.328], [9.473, 9.601, 24.431], [3.969, 4.434, 15.99], [7.996, 6.102, 23.051], [3.529, 3.159, 20.268], [0.992, 2.746, 19.136], [8.327, 7.851, 24.865], [6.882, 4.352, 23.349], [10.722, 9.602, 22.843], [4.204, 0.873, 21.209], [1.372, 0.802, 21.149], [4.018, 2.068, 15.842], [2.884, 4.089, 17.69], [3.746, 7.923, 15.87], [6.465, 0.675, 16.618], [4.718, 1.572, 18.762], [8.997, 1.477, 17.842], [5.951, 9.44, 12.255], [6.177, 4.332, 21.178], [7.986, 0.625, 11.901], [7.591, 2.986, 15.286], [3.837, 5.854, 19.618], [3.334, 8.519, 13.088], [2.307, 1.776, 14.868], [2.555, 4.519, 19.382], [1.124, 5.337, 14.517], [1.174, 1.914, 10.922], [7.708, 4.922, 13.425], [1.383, 6.074, 19.276], [10.155, 6.743, 15.282], [2.903, 9.889, 15.818], [0.402, 4.644, 16.441], [1.972, 0.861, 13.216], [4.81, 6.354, 16.764], [5.452, 4.609, 11.286], [2.832, 6.177, 15.367], [9.997, 8.51, 14.777], [7.317, 2.539, 17.204], [6.841, 9.203, 16.02], [1.338, 4.363, 21.201], [4.755, 3.019, 10.496], [1.564, 9.633, 17.274], [10.611, 9.341, 16.246], [5.47, 4.554, 14.699], [7.957, 0.651, 19.573], [9.401, 5.676, 16.915], [6.388, 5.871, 17.375], [4.185, 7.885, 20.975]]}, "run_times": ["melt and quench of 2 cells with the learned potential PET-MAD, 64 runs (180 atoms): 2,502 to 6,397 s each on 4 vCPUs (AMD EPYC, Intel Xeon).", "r²SCAN relaxation, 127 runs (180 atoms): 124 to 801 s each on 16 vCPUs (AMD EPYC, Intel Xeon).", "HSE06 single point, 4 runs (180 atoms): 538 to 1,555 s each on 16 vCPUs (AMD EPYC, Intel Xeon)."]}